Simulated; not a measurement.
{"formula": "MoPt6Al", "space_group": "P4/mmm", "property": "relaxed structure and formation energy", "method": {"name": "r²SCAN", "program": "our DFT code", "known_error": "On alloys and other crystals with few anions or none in our tests, it missed measured formation enthalpies by 0.05 eV per atom and volumes by 1.5% on average. Its competing phases and elements may have used any of our builds. Put on one zero, their energies agreed within 0.13 meV per atom in nine of ten, but about one magnetic run in fifty ended in another state."}, "notes": ["A learned potential took the relaxation's first steps, and DFT finished it. No distortion of lower symmetry was looked for, except any that an order of spins or orbitals brings, so the crystal may be unstable against one.", "The values with spin–orbit coupling rest on a further run, with no atom moved and the spins started along c. All the others leave it out. In our tests on six compounds, our DFT code and VASP differed by 0.01 eV per atom on average in the coupling's effect on the formation energy.", "The hull is built from a list of measured and predicted phases of these elements, in the same method. Most of those were relaxed by a learned potential and then loosely by DFT, which in a few left the potential's cell as it was.", "In our tests the cohesive energies of 22 transition metals missed by 0.4 eV per atom on average, and a compound carries its elements' errors in proportion.", "The states at the Fermi level are averaged over about 0.1 eV.", "A label such as Pt1 counts that element's sites, in the structure's order.", "The formation energy is relative to bcc Mo, fcc Pt and fcc Al.", "Our list of phases has no other structure of this formula, so none was compared.", "r²SCAN can give a metal moments that are too large, or that the real one lacks, and can choose the wrong order."], "values": {"formation_energy_eV_per_atom": -0.472, "energy_above_hull_meV_per_atom": 56, "cohesive_energy_eV_per_atom": 5.88, "band_gap_eV": 0.0, "states_at_fermi_level_per_eV_per_atom": 0.52, "unenhanced_sommerfeld_coefficient_mJ_per_K2_per_mol_of_atoms": 1.23, "density_g_per_cm3": 17.83, "volume_Å3_per_atom": 15.05, "magnetic_order": "ferromagnetic", "kind_of_order_is_decided_in_this_method": true, "net_moment_μB_per_formula_unit": 1.21, "formation_energy_with_spin_orbit_eV_per_atom": -0.452, "band_gap_with_spin_orbit_eV": 0.0, "states_at_fermi_level_with_spin_orbit_per_eV_per_atom": 0.54, "dimensions_of_bonding": 3, "is_polar": false, "nearest_neighbours_Å": {"Mo–Pt": 2.77, "Pt–Al": 2.77, "Pt–Pt": 2.77}, "neighbours": {"Mo": "12 Pt at 2.77 Å [cuboctahedron]", "Pt1": "8 Pt at 2.77 Å and 4 Mo at 2.77 Å [cuboctahedron]", "Pt2": "4 Al at 2.77 Å and 8 Pt at 2.78 Å [cuboctahedron]", "Pt3": "2 Mo at 2.77 Å, 8 Pt (6 at 2.77 and 2 at 2.78 Å) and 2 Al at 2.78 Å [cuboctahedron]", "Al": "12 Pt (4 at 2.77 and 8 at 2.78 Å) [cuboctahedron]"}, "shortest_distances_of_other_pairs_Å": {"Mo–Mo": 3.92, "Al–Al": 3.92, "Mo–Al": 3.93}, "lowest_mixture_of_other_formulas": [{"formula": "Pt3Al", "space_group": "P4/mbm", "share_of_atoms": 0.5, "formation_energy_eV_per_atom": -0.736, "structure_is_from": "the Materials Project"}, {"formula": "MoPt4", "space_group": "I4/m", "share_of_atoms": 0.312, "formation_energy_eV_per_atom": -0.279, "structure_is_by_analogy": true}, {"formula": "MoPt2", "space_group": "Immm", "share_of_atoms": 0.188, "formation_energy_eV_per_atom": -0.387, "structure_is_from": "the Materials Project"}], "energy_above_that_mixture_meV_per_atom": 56}, "structure": {"cell": {"a": 3.915, "c": 7.856}, "sites": [["Mo", "1a", 0, 0, 0], ["Pt", "1c", 0.5, 0.5, 0], ["Pt", "1d", 0.5, 0.5, 0.5], ["Pt", "4i", 0, 0.5, 0.2488], ["Al", "1b", 0, 0, 0.5]], "relaxed_in": "r²SCAN", "before_relaxation": {"source": "a calculated one from the Alexandria database", "space_group": "P4/mmm", "cell": {"a": 3.944, "c": 7.911}, "sites": [["Mo", "1a", 0, 0, 0], ["Pt", "1c", 0.5, 0.5, 0], ["Pt", "1d", 0.5, 0.5, 0.5], ["Pt", "4i", 0, 0.5, 0.2481], ["Al", "1b", 0, 0, 0.5]]}}, "run_times": {"relaxation_and_ground_state": ["The learned potential PET-MAD, first guess at the structure, which DFT may not use (8 atoms): 12 s on 4 vCPUs (AMD EPYC).", "Our DFT code, r²SCAN single point, 10 runs: from 7 s (8 atoms, 294 k-points, light settings) to 31 s (8 atoms, 810 k-points, spin-polarised) on 4 vCPUs (Intel Xeon), summing to 2.8 min.", "Our DFT code, r²SCAN single point, 6 runs (spin-polarised): from 12 s (16 atoms, 192 k-points, light settings) to 83 s (32 atoms, 256 k-points) on 16 vCPUs (AMD EPYC), summing to 3.0 min.", "Our DFT code, r²SCAN relaxation, 4 runs (spin-polarised, 4 steps): from 8 s (8 atoms, 294 k-points) to 58 s (32 atoms, 80 k-points) on 16 vCPUs (AMD EPYC), summing to 98 s.", "Our DFT code, r²SCAN single point with band energies (8 atoms, 1,024 k-points, bands at 186 k-points, spin-polarised): 20 s on 16 vCPUs (AMD EPYC).", "Our DFT code, r²SCAN single point with density of states (8 atoms, 144 k-points, 1,152-point k-mesh for the density of states, spin-polarised): 22 s on 4 vCPUs (AMD EPYC).", "Our DFT code, r²SCAN+SOC single point with density of states (8 atoms, 144 k-points, 1,152-point k-mesh for the density of states): 24 s on 16 vCPUs (AMD EPYC).", "Together these used 99 vCPU-minutes."]}}